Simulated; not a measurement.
{"formula": "Sc8Co2Ag", "space_group": "Imm2", "property": "a calculation that gave no result", "of": {"calculation": "a calculation of field gradients", "settings": {"element": "Sc", "spin_orbit": false}}, "method": {"name": "a calculation of field gradients, for the crystal as relaxed in r²SCAN", "program": "dft"}, "notes": ["The remaining notes are on the crystal's structure and ground state.", "r²SCAN puts the magnetic metals Cr, Fe and Co too low in energy beside many of their compounds, so one that has been made can seem unstable, most of all where that element is among its competing phases.", "r²SCAN can give a metal moments that are too large, or that the real one lacks, and can choose the wrong order."], "structure": {"cell": {"a": 4.819, "b": 14.584, "c": 6.339}, "sites": [["Sc", "2a", 0, 0, 0], ["Sc", "2b", 0, 0.5, 0.2179], ["Sc", "4d", 0, 0.1629, 0.6231], ["Sc", "4d", 0, 0.2105, 0.089], ["Sc", "4d", 0, 0.3879, 0.7689], ["Co", "4d", 0, 0.3291, 0.3931], ["Ag", "2a", 0, 0, 0.4209]], "relaxed_in": "r²SCAN", "starting_structure": "a calculated one from the Alexandria database"}, "ground_state": {"method": "r²SCAN", "program": "dft", "energy_above_hull_meV_per_atom": 30, "magnetic_order": "antiferromagnetic"}, "notes_on_the_results": {"notes": ["The electrons settled in another state when they were calculated again."]}, "run_times": {"this_calculation": ["r²SCAN single point with electric field gradients, 4 runs (22 atoms, spin-polarised): from 2.2 min (210 k-points) to 6.3 min (420 k-points) on 16 vCPUs (AMD EPYC), summing to 16 min."]}}